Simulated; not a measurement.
{"formula": "Ru2TiGe", "space_group": "Fm-3m", "property": "Seebeck coefficient against doping and temperature", "of": {"carriers": "holes"}, "method": {"name": "Boltzmann equation at a constant relaxation time, on HSE06's bands with spin–orbit coupling, as our own script fitted them to its levels and r²SCAN's", "program": "The DFT code and BoltzTraP2 26.3.1", "known_error": "In our tests on five undoped semimetals at 300 K, it had the wrong sign in two, and missed the measured coefficients by 8 to 79 μV/K, while it gave another, Fe₂VAl, a false gap of about 1 eV. In later tests with the DFT code on ScAs and WSi₂, whose bands overlap by over 1 eV, it had the right signs, and missed their small coefficients by up to 7 μV/K. In our tests on 16 doped crystals with gaps under 1 eV in r²SCAN, it missed 66 measured coefficients by 20 μV/K in the median, and nine in ten by under 70."}, "notes": ["BoltzTraP2 interpolated the bands from 107 k-points that symmetry leaves distinct, and misses further points near the edges by about 2 meV.", "In an intermetallic compound of a transition metal, HSE06 can make the gap far too wide.", "Each mass is that of one parabolic band with as many holes and the same conductivity or Seebeck coefficient. Those are of the holes alone, and count the undoped crystal's own among them.", "While one sign of carrier conducts, the coefficient depends on how the relaxation time changes with energy, and not on its length. The second set of values has scattering in proportion to the density of states, which in doped crystals missed measurements by more, nearly always falling short, and sometimes had the wrong sign.", "The highest power factor is sought among the dopings of 10¹⁷ to 10²¹ per cm³ that give the coefficient the carriers' own sign, and leave the Fermi level within 0.5 eV of the gap.", "Doping only moves the Fermi level in the static crystal's bands, which is crude at 10²¹ per cm³. Phonon drag and polarons are left out, and whether the crystal can be so doped or so heated isn't calculated.", "The remaining notes are on the crystal's structure and ground state.", "In an intermetallic compound, boride, carbide or silicide of a transition metal, the gap in r²SCAN can be too wide as well as too narrow."], "caution": "Some of these results are doubtful; see the notes after them.", "structure": {"cell": {"a": 6.039}, "sites": [["Ru", "8c", 0.25, 0.25, 0.25], ["Ti", "4a", 0, 0, 0], ["Ge", "4b", 0.5, 0.5, 0.5]], "relaxed_in": "r²SCAN", "starting_structure": "a calculated one from the Materials Cloud three-dimensional crystals database, as copied in the data set Massive Atomic Diversity"}, "values": {"net_doping_per_cm3": [1e+18, 1e+19, 1e+20, 1e+21], "seebeck_coefficient_microvolt_per_K": {"300 K": [390, 205, 68, null], "600 K": [486, 294, 123, null], "900 K": [338, 338, 165, null]}, "seebeck_coefficient_with_scattering_by_density_of_states_microvolt_per_K": {"300 K": [321, 147, 41, null], "600 K": [425, 235, 80, null], "900 K": [396, 285, 114, null]}, "conductivity_over_relaxation_time_1e18_per_ohm_m_s": {"300 K": [0.12, 1.2, 11, null], "600 K": [0.11, 1.1, 11, null], "900 K": [0.28, 1.1, 10, null]}, "undoped_seebeck_coefficient_microvolt_per_K": {"600 K": 352, "900 K": 278}, "undoped_seebeck_coefficient_with_scattering_by_density_of_states_microvolt_per_K": {"600 K": 578, "900 K": 410}, "undoped_conductivity_over_relaxation_time_1e18_per_ohm_m_s": {"600 K": 0.011, "900 K": 0.23}, "undoped_carriers_of_each_sign_per_cm3": {"600 K": 7.3e+16, "900 K": 1.7e+18}, "fermi_level_below_the_valence_band_top_eV": {"300 K": [-0.05, 0.02, 0.16, null], "600 K": [-0.16, -0.03, 0.15, null], "900 K": [-0.22, -0.1, 0.12, null]}, "conductivity_mass_in_electron_masses": {"300 K": [0.24, 0.24, 0.26, null], "600 K": [0.25, 0.25, 0.27, null], "900 K": [0.26, 0.26, 0.28, null]}, "seebeck_mass_in_electron_masses": {"300 K": [0.45, 0.46, 0.5, null], "600 K": [0.48, 0.49, 0.5, null], "900 K": [0.5, 0.5, 0.51, null]}, "highest_power_factor_over_relaxation_time_1e10_W_per_m_K2_s": {"300 K": 5.8, "600 K": 16, "900 K": 28}, "doping_at_that_power_factor_per_cm3": {"300 K": 4e+19, "600 K": 8e+19, "900 K": 1e+20}, "seebeck_coefficient_at_that_power_factor_microvolt_per_K": {"300 K": 120, "600 K": 135, "900 K": 142}, "gap_of_these_bands_eV": 0.69}, "ground_state": {"method": "r²SCAN", "program": "dft", "energy_above_hull_meV_per_atom": 0, "magnetic_order": "none"}, "notes_on_the_results": {"notes": ["The bands are r²SCAN's, corrected by a fit to HSE06's own levels at 76 k-points. Near the edges the fit misses a point that is left out of it by about 14 meV, on average.", "The bands have a gap of 0.69 eV, against a gap of 0.06 eV in r²SCAN with spin–orbit coupling.", "Within 0.3 eV of their top, the valence bands have maxima at Γ (one valley, shared by 2 bands) and at Γ (one valley, 0.03 eV lower). Near the conduction band's bottom the fit misses one of HSE06's own levels by 26 meV.", "The undoped crystal's own electrons and holes change the coefficient by 10 μV/K or more up to 10¹⁸ per cm³ at 900 K, and the second set's often at heavier doping and lower temperature too. Those values hang on the gap, and on giving electrons and holes the same relaxation time.", "The undoped values hang on the gap, and the coefficient above all on the assumption that electrons and holes have the same relaxation time. At 600 K they hold only for a perfect crystal, since a real one's defects can outnumber so few carriers. At 300 K the gap is too wide for the sums to give them.", "A null Seebeck coefficient at one doping is where the Fermi level would lie over 0.5 eV beyond the gap, which wasn't calculated."]}, "run_times": {"this_property": ["r²SCAN+SOC single point with band energies, 7 runs (4 atoms, 1,024 k-points): from 8 s (bands at 14 k-points) to 14 s (bands at 35 k-points) on 4 vCPUs (AMD EPYC), summing to 79 s.", "Gaussian-process model of a hybrid's correction to the bands, 4 runs: 1 to 2 s each on 4 vCPUs (AMD EPYC), summing to 6 s.", "HSE06+SOC single point with band energies, 3 runs (4 atoms, 5×5×5 k-mesh, light settings): from 29 s to 37 s (both of those: bands at 20 k-points) on 16 vCPUs (AMD EPYC), summing to 97 s.", "BoltzTraP2, band interpolation and Boltzmann transport (4 atoms, 7 bands, 107 irreducible k-points): 15 s on 4 vCPUs (AMD EPYC).", "BoltzTraP2, band interpolation and search for valleys (4 atoms, 7 bands, 107 irreducible k-points): 16 s on 4 vCPUs (AMD EPYC).", "Together these used 34 vCPU-minutes."]}}